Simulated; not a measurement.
{"formula": "BaZnO2", "space_group": "P3_121", "property": "a calculation that gave no result", "of": {"calculation": "a search for hops corrected by DFT", "settings": {"ion": "O", "by": "vacancy", "directions": 1}}, "method": {"name": "a search for hops corrected by DFT, for the crystal as relaxed in r²SCAN", "program": "UPET 0.3.1, and the DFT code"}, "notes": ["The remaining notes are on the crystal's structure and ground state.", "The gap in r²SCAN is typically 20 to 30% too narrow, by our tests."], "structure": {"cell": {"a": 5.881, "c": 6.729}, "sites": [["Ba", "3a", 0.346, 0, "1/3"], ["Zn", "3b", 0.4162, 0, "5/6"], ["O", "6c", 0.1272, 0.7036, 0.9593]], "relaxed_in": "r²SCAN", "starting_structure": "a measured one from the Crystallography Open Database"}, "ground_state": {"method": "r²SCAN", "program": "dft", "energy_above_hull_meV_per_atom": 0, "magnetic_order": "none"}, "notes_on_the_results": {"notes": ["No barrier is given for O by vacancies, since DFT didn't settle the saddle in 10 steps from the learned potential's structure. The search ran in the learned potential PET-OMat, in a supercell of 72 atoms that repeats every 10.2 Å, with the crystal's lattice held. The vacancy is made by removing O²⁻, against a uniform background charge. Energies are counted from the vacancy's lowest form, and the potential's values, in the same supercell, are in brackets. Those come from structures that the potential relaxed and DFT didn't. The hops calculated in r²SCAN are one of 3.46 Å, with its saddle at 0.75 eV (1.00); one of 4.15 Å, at 0.86 eV (1.20). DFT's steps broke off before they had settled the saddle at 0.75 eV and the saddle at 0.86 eV, so each of those energies is only the last step's, and is no result. The potential's own energies, on structures that it relaxed and DFT didn't, give 1.20 eV in this supercell. Taken as they stand, DFT's give a path along c at 0.86 eV. That figure comes from a run that broke down, so it is no result. Within one search, any second potential only recalculates the energies, with no atom moved, and its figures aren't given here."]}, "run_times": {"this_calculation": ["The learned potential PET-MAD, relaxations and nudged elastic bands for a vacancy's hops (71 atoms, at least 7 paths, minima and saddles relaxed again with 215 atoms): 5.4 min on 16 vCPUs (Intel Xeon).", "The learned potential PET-OMat, relaxations and nudged elastic bands for a vacancy's hops (71 atoms, at least 8 paths, minima and saddles relaxed again with 215 atoms): 4.2 min on 16 vCPUs (AMD EPYC).", "The learned potential PET-OMat, finite-difference Hessian to precondition DFT's steps, 3 runs (71 atoms): 42 to 44 s each on 4 vCPUs (AMD EPYC), summing to 2.1 min.", "r²SCAN single point, 31 runs (71 atoms, 1 k-point, charged cell): 29 to 46 s each on 4 vCPUs (AMD EPYC), summing to 18 min.", "Together these used 3.9 vCPU-hours."]}}